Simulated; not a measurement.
{"formula": "K2MoO3(SeO3)", "space_group": "P2_1/c", "property": "infrared spectrum", "method": {"name": "r²SCAN, from the harmonic vibrations at Γ and the Born charges", "program": "dft", "known_error": "In our tests of r²SCAN on 200 measured infrared and Raman lines of 41 crystals, half of the frequencies were within 1.6% and nine in ten within 7%, soft ones worst, but no intensity was compared with a measurement."}, "notes": ["By symmetry, the optical modes are 30Ag + 30Bg, seen in Raman spectra alone; and 29Au + 28Bu, seen in infrared spectra alone.", "Only a few kinds of bond are examined in naming a mode's motion, so it may also stretch others.", "The lines are at their harmonic, transverse frequencies. Stability away from Γ wasn't calculated. Intensities are areas, averaged over directions and for a mole of the formula as it's written. A relative one has the largest as 100, and is null where symmetry forbids the line. Brackets give the direction of the field that is absorbed. Only the main shares of the kinetic energy are given.", "The remaining notes are on the crystal's structure and ground state.", "In a wide-gap oxide of Ti, V, Nb, Ta, Mo or W, the gap in r²SCAN is typically 0 to 15% below the measured edge of absorption, by our tests."], "structure": {"cell": {"a": 6.097, "b": 15.323, "c": 7.588, "beta": 112.36}, "sites": [["K", "4e", 0.1088, 0.0553, 0.3135], ["K", "4e", 0.3535, 0.699, 0.1092], ["Mo", "4e", 0.4639, 0.0627, 0.8151], ["Se", "4e", 0.1013, 0.1731, 0.8814], ["O", "4e", 0.0529, 0.2291, 0.281], ["O", "4e", 0.1044, 0.1048, 0.6982], ["O", "4e", 0.2883, 0.5192, 0.4924], ["O", "4e", 0.3716, 0.5226, 0.151], ["O", "4e", 0.4073, 0.1632, 0.9946], ["O", "4e", 0.4118, 0.6369, 0.7933]], "relaxed_in": "r²SCAN", "starting_structure": "a measured one from the Crystallography Open Database"}, "values": {"infrared_active_lines": 57, "strongest_line_cm-1": 809, "its_intensity_km_per_mol": 892, "total_intensity_km_per_mol": 4464, "highest_polar_longitudinal_frequency_cm-1": 933, "lines": [{"frequency_cm-1": 35, "symmetry": "Au (∥ b)", "relative_intensity": 0, "raman_active": false, "kinetic_energy": "Mo 39%, O 28%, K 26%"}, {"frequency_cm-1": 39, "symmetry": "Ag", "relative_intensity": null, "raman_active": true, "kinetic_energy": "Se 43%, O 31%, K 21%"}, {"frequency_cm-1": 42, "symmetry": "Au (∥ b)", "relative_intensity": 0, "raman_active": false, "kinetic_energy": "Mo 36%, O 34%, Se 22%"}, {"frequency_cm-1": 43, "symmetry": "Ag", "relative_intensity": null, "raman_active": true, "kinetic_energy": "O 35%, Se 35%, Mo 19%"}, {"frequency_cm-1": 44, "symmetry": "Bg", "relative_intensity": null, "raman_active": true, "kinetic_energy": "O 29%, K 27%, Se 22%"}, {"frequency_cm-1": 64, "symmetry": "Bu (⊥ b)", "relative_intensity": 0, "raman_active": false, "kinetic_energy": "O 32%, K 30%, Se 23%"}, {"frequency_cm-1": 64, "symmetry": "Au (∥ b)", "relative_intensity": 0, "raman_active": false, "kinetic_energy": "K 76%"}, {"frequency_cm-1": 65, "symmetry": "Ag", "relative_intensity": null, "raman_active": true, "kinetic_energy": "K 42%, Se 32%, O 19%"}, {"frequency_cm-1": 66, "symmetry": "Bu (⊥ b)", "relative_intensity": 4, "raman_active": false, "kinetic_energy": "K 45%, Se 19%, O 19%"}, {"frequency_cm-1": 70, "symmetry": "Bg", "relative_intensity": null, "raman_active": true, "kinetic_energy": "Se 52%, O 30%, K 17%"}, {"frequency_cm-1": 74, "symmetry": "Au (∥ b)", "relative_intensity": 0, "raman_active": false, "kinetic_energy": "O 37%, Se 35%, K 18%"}, {"frequency_cm-1": 74, "symmetry": "Bg", "relative_intensity": null, "raman_active": true, "kinetic_energy": "Se 49%, O 34%"}, {"frequency_cm-1": 75, "symmetry": "Ag", "relative_intensity": null, "raman_active": true, "kinetic_energy": "K 44%, Mo 29%, O 25%"}, {"frequency_cm-1": 82, "symmetry": "Au (∥ b)", "relative_intensity": 0, "raman_active": false, "kinetic_energy": "Se 37%, O 29%, K 28%"}, {"frequency_cm-1": 83, "symmetry": "Ag", "relative_intensity": null, "raman_active": true, "kinetic_energy": "K 59%, O 23%"}, {"frequency_cm-1": 85, "symmetry": "Bu (⊥ b)", "relative_intensity": 1, "raman_active": false, "kinetic_energy": "O 35%, K 29%, Mo 19%"}, {"frequency_cm-1": 86, "symmetry": "Bg", "relative_intensity": null, "raman_active": true, "kinetic_energy": "K 64%, O 16%"}, {"frequency_cm-1": 88, "symmetry": "Bu (⊥ b)", "relative_intensity": 3, "raman_active": false, "kinetic_energy": "K 34%, Se 27%, O 21%"}, {"frequency_cm-1": 92, "symmetry": "Bg", "relative_intensity": null, "raman_active": true, "kinetic_energy": "O 48%, Mo 36%"}, {"frequency_cm-1": 98, "symmetry": "Bg", "relative_intensity": null, "raman_active": true, "kinetic_energy": "K 87%"}, {"frequency_cm-1": 98, "symmetry": "Au (∥ b)", "relative_intensity": 0, "raman_active": false, "kinetic_energy": "K 77%, O 16%"}, {"frequency_cm-1": 99, "symmetry": "Ag", "relative_intensity": null, "raman_active": true, "kinetic_energy": "K 56%, O 26%"}, {"frequency_cm-1": 99, "symmetry": "Bu (⊥ b)", "relative_intensity": 3, "raman_active": false, "kinetic_energy": "K 70%, O 18%"}, {"frequency_cm-1": 102, "symmetry": "Bu (⊥ b)", "relative_intensity": 5, "raman_active": false, "kinetic_energy": "K 50%, O 28%, Se 20%"}, {"frequency_cm-1": 104, "symmetry": "Ag", "relative_intensity": null, "raman_active": true, "kinetic_energy": "K 65%, O 17%, Se 16%"}, {"frequency_cm-1": 113, "symmetry": "Au (∥ b)", "relative_intensity": 0, "raman_active": false, "kinetic_energy": "K 66%, O 31%"}, {"frequency_cm-1": 115, "symmetry": "Bg", "relative_intensity": null, "raman_active": true, "kinetic_energy": "K 55%, O 20%, Mo 18%"}, {"frequency_cm-1": 116, "symmetry": "Ag", "relative_intensity": null, "raman_active": true, "kinetic_energy": "K 77%"}, {"frequency_cm-1": 121, "symmetry": "Bg", "relative_intensity": null, "raman_active": true, "kinetic_energy": "K 62%, O 31%"}, {"frequency_cm-1": 125, "symmetry": "Au (∥ b)", "relative_intensity": 0, "raman_active": false, "kinetic_energy": "O 58%, K 17%, Se 16%"}, {"frequency_cm-1": 127, "symmetry": "Ag", "relative_intensity": null, "raman_active": true, "kinetic_energy": "O 47%, K 38%"}, {"frequency_cm-1": 128, "symmetry": "Bu (⊥ b)", "relative_intensity": 10, "raman_active": false, "kinetic_energy": "K 58%, O 36%"}, {"frequency_cm-1": 130, "symmetry": "Au (∥ b)", "relative_intensity": 9, "raman_active": false, "kinetic_energy": "O 51%, K 39%"}, {"frequency_cm-1": 130, "symmetry": "Bg", "relative_intensity": null, "raman_active": true, "kinetic_energy": "K 64%, O 26%"}, {"frequency_cm-1": 137, "symmetry": "Au (∥ b)", "relative_intensity": 2, "raman_active": false, "kinetic_energy": "K 62%, O 34%"}, {"frequency_cm-1": 139, "symmetry": "Bg", "relative_intensity": null, "raman_active": true, "kinetic_energy": "K 37%, O 31%, Mo 26%"}, {"frequency_cm-1": 139, "symmetry": "Bu (⊥ b)", "relative_intensity": 2, "raman_active": false, "kinetic_energy": "K 69%, O 20%"}, {"frequency_cm-1": 143, "symmetry": "Ag", "relative_intensity": null, "raman_active": true, "kinetic_energy": "K 55%, Mo 24%, O 21%"}, {"frequency_cm-1": 143, "symmetry": "Bu (⊥ b)", "relative_intensity": 2, "raman_active": false, "kinetic_energy": "K 81%"}, {"frequency_cm-1": 144, "symmetry": "Bu (⊥ b)", "relative_intensity": 0, "raman_active": false, "kinetic_energy": "K 50%, O 44%"}, {"frequency_cm-1": 149, "symmetry": "Au (∥ b)", "relative_intensity": 6, "raman_active": false, "kinetic_energy": "K 80%, O 16%"}, {"frequency_cm-1": 152, "symmetry": "Bg", "relative_intensity": null, "raman_active": true, "kinetic_energy": "K 53%, O 43%"}, {"frequency_cm-1": 155, "symmetry": "Ag", "relative_intensity": null, "raman_active": true, "kinetic_energy": "K 44%, O 40%"}, {"frequency_cm-1": 157, "symmetry": "Bg", "relative_intensity": null, "raman_active": true, "kinetic_energy": "K 53%, O 36%"}, {"frequency_cm-1": 163, "symmetry": "Ag", "relative_intensity": null, "raman_active": true, "kinetic_energy": "O 42%, K 40%"}, {"frequency_cm-1": 163, "symmetry": "Bg", "relative_intensity": null, "raman_active": true, "kinetic_energy": "O 53%, K 33%"}, {"frequency_cm-1": 166, "symmetry": "Au (∥ b)", "relative_intensity": 0, "raman_active": false, "kinetic_energy": "O 52%, K 36%"}, {"frequency_cm-1": 168, "symmetry": "Bu (⊥ b)", "relative_intensity": 0, "raman_active": false, "kinetic_energy": "O 85%"}, {"frequency_cm-1": 172, "symmetry": "Ag", "relative_intensity": null, "raman_active": true, "kinetic_energy": "O 58%, K 28%"}, {"frequency_cm-1": 188, "symmetry": "Au (∥ b)", "relative_intensity": 0, "raman_active": false, "kinetic_energy": "O 64%, K 29%"}, {"frequency_cm-1": 194, "symmetry": "Bu (⊥ b)", "relative_intensity": 2, "raman_active": false, "kinetic_energy": "O 75%, K 18%"}, {"frequency_cm-1": 197, "symmetry": "Ag", "relative_intensity": null, "raman_active": true, "kinetic_energy": "O 74%, Mo 16%"}, {"frequency_cm-1": 198, "symmetry": "Bg", "relative_intensity": null, "raman_active": true, "kinetic_energy": "O 67%"}, {"frequency_cm-1": 203, "symmetry": "Au (∥ b)", "relative_intensity": 5, "raman_active": false, "kinetic_energy": "O 67%, Mo 17%"}, {"frequency_cm-1": 204, "symmetry": "Bu (⊥ b)", "relative_intensity": 2, "raman_active": false, "kinetic_energy": "O 69%, Mo 18%"}, {"frequency_cm-1": 213, "symmetry": "Au (∥ b)", "relative_intensity": 3, "raman_active": false, "kinetic_energy": "O 72%, Mo 17%"}, {"frequency_cm-1": 216, "symmetry": "Ag", "relative_intensity": null, "raman_active": true, "kinetic_energy": "O 75%"}, {"frequency_cm-1": 216, "symmetry": "Bu (⊥ b)", "relative_intensity": 0, "raman_active": false, "kinetic_energy": "O 72%"}, {"frequency_cm-1": 218, "symmetry": "Bg", "relative_intensity": null, "raman_active": true, "kinetic_energy": "O 74%"}, {"frequency_cm-1": 251, "symmetry": "Ag", "relative_intensity": null, "raman_active": true, "kinetic_energy": "O 69%, Se 22%"}, {"frequency_cm-1": 253, "symmetry": "Bg", "relative_intensity": null, "raman_active": true, "kinetic_energy": "O 67%, Se 22%"}, {"frequency_cm-1": 262, "symmetry": "Au (∥ b)", "relative_intensity": 3, "raman_active": false, "kinetic_energy": "O 50%, Se 35%"}, {"frequency_cm-1": 263, "symmetry": "Bu (⊥ b)", "relative_intensity": 3, "raman_active": false, "kinetic_energy": "O 57%, Se 30%"}, {"frequency_cm-1": 280, "symmetry": "Ag", "relative_intensity": null, "raman_active": true, "kinetic_energy": "O 52%, Mo 32%, Se 16%"}, {"frequency_cm-1": 282, "symmetry": "Bg", "relative_intensity": null, "raman_active": true, "kinetic_energy": "O 54%, Mo 30%, Se 15%"}, {"frequency_cm-1": 288, "symmetry": "Ag", "relative_intensity": null, "raman_active": true, "kinetic_energy": "O 97%"}, {"frequency_cm-1": 289, "symmetry": "Bu (⊥ b)", "relative_intensity": 0, "raman_active": false, "kinetic_energy": "O 96%"}, {"frequency_cm-1": 294, "symmetry": "Bg", "relative_intensity": null, "raman_active": true, "kinetic_energy": "O 98%"}, {"frequency_cm-1": 297, "symmetry": "Au (∥ b)", "relative_intensity": 0, "raman_active": false, "kinetic_energy": "O 98%"}, {"frequency_cm-1": 340, "symmetry": "Au (∥ b)", "relative_intensity": 10, "raman_active": false, "kinetic_energy": "O 89%"}, {"frequency_cm-1": 346, "symmetry": "Bg", "relative_intensity": null, "raman_active": true, "kinetic_energy": "O 81%, Mo 17%"}, {"frequency_cm-1": 347, "symmetry": "Ag", "relative_intensity": null, "raman_active": true, "kinetic_energy": "O 81%, Mo 17%"}, {"frequency_cm-1": 348, "symmetry": "Bu (⊥ b)", "relative_intensity": 3, "raman_active": false, "kinetic_energy": "O 91%"}, {"frequency_cm-1": 362, "symmetry": "Bg", "relative_intensity": null, "raman_active": true, "kinetic_energy": "O 93%"}, {"frequency_cm-1": 363, "symmetry": "Ag", "relative_intensity": null, "raman_active": true, "kinetic_energy": "O 91%"}, {"frequency_cm-1": 367, "symmetry": "Au (∥ b)", "relative_intensity": 1, "raman_active": false, "kinetic_energy": "O 87%"}, {"frequency_cm-1": 368, "symmetry": "Bu (⊥ b)", "relative_intensity": 7, "raman_active": false, "kinetic_energy": "O 81%, Mo 16%"}, {"frequency_cm-1": 386, "symmetry": "Au (∥ b)", "relative_intensity": 4, "raman_active": false, "kinetic_energy": "O 88%"}, {"frequency_cm-1": 388, "symmetry": "Bu (⊥ b)", "relative_intensity": 6, "raman_active": false, "kinetic_energy": "O 93%"}, {"frequency_cm-1": 389, "symmetry": "Bu (⊥ b)", "relative_intensity": 5, "raman_active": false, "kinetic_energy": "O 83%, Mo 15%"}, {"frequency_cm-1": 389, "symmetry": "Ag", "relative_intensity": null, "raman_active": true, "kinetic_energy": "O 91%"}, {"frequency_cm-1": 389, "symmetry": "Au (∥ b)", "relative_intensity": 0, "raman_active": false, "kinetic_energy": "O 83%, Mo 15%"}, {"frequency_cm-1": 393, "symmetry": "Bg", "relative_intensity": null, "raman_active": true, "kinetic_energy": "O 88%"}, {"frequency_cm-1": 416, "symmetry": "Ag", "relative_intensity": null, "raman_active": true, "kinetic_energy": "O 86%"}, {"frequency_cm-1": 419, "symmetry": "Bg", "relative_intensity": null, "raman_active": true, "kinetic_energy": "O 93%"}, {"frequency_cm-1": 422, "symmetry": "Ag", "relative_intensity": null, "raman_active": true, "kinetic_energy": "O 84%"}, {"frequency_cm-1": 426, "symmetry": "Bu (⊥ b)", "relative_intensity": 3, "raman_active": false, "kinetic_energy": "O 75%, Se 18%"}, {"frequency_cm-1": 429, "symmetry": "Bg", "relative_intensity": null, "raman_active": true, "kinetic_energy": "O 80%, Se 17%"}, {"frequency_cm-1": 431, "symmetry": "Au (∥ b)", "relative_intensity": 2, "raman_active": false, "kinetic_energy": "O 77%, Se 16%"}, {"frequency_cm-1": 510, "symmetry": "Au (∥ b)", "relative_intensity": 24, "raman_active": false, "kinetic_energy": "O 87%"}, {"frequency_cm-1": 517, "symmetry": "Ag", "relative_intensity": null, "raman_active": true, "kinetic_energy": "O 90%"}, {"frequency_cm-1": 522, "symmetry": "Bg", "relative_intensity": null, "raman_active": true, "kinetic_energy": "O 90%"}, {"frequency_cm-1": 523, "symmetry": "Bu (⊥ b)", "relative_intensity": 48, "raman_active": false, "kinetic_energy": "O 88%"}, {"frequency_cm-1": 657, "symmetry": "Au (∥ b)", "relative_intensity": 10, "raman_active": false, "kinetic_energy": "O 84%, Se 15%", "motion": "stretches Se–O"}, {"frequency_cm-1": 659, "symmetry": "Bu (⊥ b)", "relative_intensity": 8, "raman_active": false, "kinetic_energy": "O 84%, Se 15%", "motion": "stretches Se–O"}, {"frequency_cm-1": 663, "symmetry": "Ag", "relative_intensity": null, "raman_active": true, "kinetic_energy": "O 85%, Se 15%", "motion": "stretches Se–O"}, {"frequency_cm-1": 665, "symmetry": "Bg", "relative_intensity": null, "raman_active": true, "kinetic_energy": "O 84%, Se 16%", "motion": "stretches Se–O"}, {"frequency_cm-1": 725, "symmetry": "Au (∥ b)", "relative_intensity": 25, "raman_active": false, "kinetic_energy": "O 87%", "motion": "stretches Se–O"}, {"frequency_cm-1": 732, "symmetry": "Ag", "relative_intensity": null, "raman_active": true, "kinetic_energy": "O 87%", "motion": "stretches Se–O"}, {"frequency_cm-1": 734, "symmetry": "Bu (⊥ b)", "relative_intensity": 30, "raman_active": false, "kinetic_energy": "O 86%", "motion": "stretches Se–O"}, {"frequency_cm-1": 737, "symmetry": "Bg", "relative_intensity": null, "raman_active": true, "kinetic_energy": "O 88%", "motion": "stretches Se–O"}, {"frequency_cm-1": 804, "symmetry": "Au (∥ b)", "relative_intensity": 24, "raman_active": false, "kinetic_energy": "O 83%, Mo 16%", "motion": "stretches Mo–O"}, {"frequency_cm-1": 805, "symmetry": "Ag", "relative_intensity": null, "raman_active": true, "kinetic_energy": "O 85%", "motion": "stretches Mo–O"}, {"frequency_cm-1": 806, "symmetry": "Bg", "relative_intensity": null, "raman_active": true, "kinetic_energy": "O 84%", "motion": "stretches Mo–O"}, {"frequency_cm-1": 809, "symmetry": "Bu (⊥ b)", "relative_intensity": 100, "raman_active": false, "kinetic_energy": "O 83%, Mo 17%", "motion": "stretches Mo–O"}, {"frequency_cm-1": 850, "symmetry": "Ag", "relative_intensity": null, "raman_active": true, "kinetic_energy": "O 85%", "motion": "stretches Se–O"}, {"frequency_cm-1": 852, "symmetry": "Bu (⊥ b)", "relative_intensity": 1, "raman_active": false, "kinetic_energy": "O 85%", "motion": "stretches Se–O"}, {"frequency_cm-1": 859, "symmetry": "Au (∥ b)", "relative_intensity": 70, "raman_active": false, "kinetic_energy": "O 84%", "motion": "stretches Se–O and Mo–O"}, {"frequency_cm-1": 866, "symmetry": "Bg", "relative_intensity": null, "raman_active": true, "kinetic_energy": "O 82%", "motion": "stretches Mo–O"}, {"frequency_cm-1": 870, "symmetry": "Ag", "relative_intensity": null, "raman_active": true, "kinetic_energy": "O 82%, Mo 18%", "motion": "stretches Mo–O"}, {"frequency_cm-1": 881, "symmetry": "Au (∥ b)", "relative_intensity": 10, "raman_active": false, "kinetic_energy": "O 82%", "motion": "stretches Mo–O"}, {"frequency_cm-1": 890, "symmetry": "Bg", "relative_intensity": null, "raman_active": true, "kinetic_energy": "O 85%", "motion": "stretches Se–O"}, {"frequency_cm-1": 911, "symmetry": "Bu (⊥ b)", "relative_intensity": 29, "raman_active": false, "kinetic_energy": "O 85%", "motion": "stretches Mo–O"}, {"frequency_cm-1": 918, "symmetry": "Au (∥ b)", "relative_intensity": 0, "raman_active": false, "kinetic_energy": "O 93%", "motion": "stretches Mo–O"}, {"frequency_cm-1": 919, "symmetry": "Bu (⊥ b)", "relative_intensity": 7, "raman_active": false, "kinetic_energy": "O 90%", "motion": "stretches Mo–O"}, {"frequency_cm-1": 924, "symmetry": "Ag", "relative_intensity": null, "raman_active": true, "kinetic_energy": "O 90%", "motion": "stretches Mo–O"}, {"frequency_cm-1": 927, "symmetry": "Bg", "relative_intensity": null, "raman_active": true, "kinetic_energy": "O 89%", "motion": "stretches Mo–O"}]}, "ground_state": {"method": "r²SCAN", "program": "dft", "energy_above_hull_meV_per_atom": 0, "magnetic_order": "none"}, "notes_on_the_results": {"notes": ["The Born charges, as means over directions and each element's atoms, are 1.30 for K, 4.17 for Mo, 2.36 for Se and −1.52 for O. A line's dipole needn't follow from the mean Born charges, since their principal values run from 3.45 to 5.23 for Mo, from 1.58 to 3.61 for Se and from −3.11 to −0.63 for O."]}, "run_times": {"this_property": ["r²SCAN DFPT Γ-point phonons, permittivity and Born charges with their ground state (40 atoms, 18 k-points, further k-points of its own for the field's response): 5.9 min on 16 vCPUs (Intel Xeon)."]}}